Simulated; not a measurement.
{"series": "As on C's site in different crystals", "what_changes": "the host, in order of its band gap", "about": "These values are gathered from the members' own records, and the series may have further members that aren't given here. A pair of members is compared in the methods that have both. The methods disagree on it if two put it in opposite orders, each by more than any stated margin, and it's otherwise too close to tell if one is within that margin. Signs are counted likewise. A percentage is null where the mean size is within the margin. Agreement between methods doesn't show that they're right.", "quantities": [{"quantity": "the donor level, at which it stops being positive, in eV below the conduction-band bottom", "methods_and_checks": ["Each member is one guest atom in a supercell at one k-point, corrected for the cell's size, and usually by a larger cell in r²SCAN, which in narrow gaps has four. With VASP its structures were searched for in PBEsol and relaxed in r²SCAN, with rVV10 where that is named. The hybrids HSE06 and DD-RSH-CAM, in our DFT code, start mainly from those and from each other's, and r²SCAN's levels are set against HSE06's band edges, so the three aren't independent. Spin–orbit coupling is left out. Where an element has several sites, members may be on different ones. A value that isn't settled is left out, and the members' own records have further doubts. On 104 measured levels r²SCAN was 14% of the gap off on average, which passed our mark. It missed on 3d metals on a site and in Ge. On 105 measured levels HSE06 was 13% of the gap off on average, which passed our mark. It missed on 3d metals on a site, on interstitials and in Ge. On 98 measured levels DD-RSH-CAM was 16% of the gap off on average, which passed our mark. It missed on 3d metals on a site, on interstitials, in Ge, on single acceptors, on interstitial hydrogen and on 3d metals. The tests of the method as it's run here weren't blind: the calculation, and our rules for which values count, were refined after results on those cases had been seen, though nothing was fitted to them. In earlier blind tests against measurement, all three passed our mark on hydrogen and missed it on single donors, and r²SCAN passed it on 3d metals and missed it on single acceptors. A level in the gap is never negative, so the tally of signs says nothing here."], "members": [{"member": "SiC (F-43m)", "note": "A hydrogen-like model gives it in each method.", "r²SCAN": 0.04, "HSE06": 0.04, "DD-RSH-CAM": 0.04}, {"member": "SiC (P6_3mc)", "note": "A hydrogen-like model gives it in r²SCAN. A spread carrier makes it less sure in HSE06. It isn't settled in DD-RSH-CAM.", "r²SCAN": 0.05, "HSE06": 0.18}, {"member": "B4C (Cm)", "note": "It is (+1/−1) in each method.", "r²SCAN": 0.63, "HSE06": 0.68, "DD-RSH-CAM": 0.8}, {"member": "C (Fd-3m)", "note": "It is probably shallower than is given in r²SCAN. A spread carrier makes it less sure in HSE06. It isn't settled in DD-RSH-CAM.", "r²SCAN": 0.27, "HSE06": 0.45}, {"member": "Si2CN4 (Aea2)", "note": "None is counted, though there may be one, in r²SCAN.", "HSE06": 5.69, "DD-RSH-CAM": 6.29}], "agreement": {"margin": 0.05, "all methods": {"on_each_member's_sign": {"agree": 3, "disagree": 0, "too_close_to_tell": 2}, "on_each_pair's_order": {"agree": 7, "disagree": 0, "too_close_to_tell": 1}}, "r²SCAN against HSE06": {"on_each_member's_sign": {"agree": 2, "disagree": 0, "too_close_to_tell": 2}, "on_each_pair's_order": {"agree": 5, "disagree": 0, "too_close_to_tell": 1}, "mean_difference": -0.09, "mean_absolute_difference_as_percent_of_the_mean_size": 26.7, "mean_absolute_difference_in_changes_between_members_as_percent_of_their_mean_size": 28.3}, "DD-RSH-CAM against HSE06": {"on_each_member's_sign": {"agree": 2, "disagree": 0, "too_close_to_tell": 1}, "on_each_pair's_order": {"agree": 3, "disagree": 0}, "mean_difference": 0.24, "mean_absolute_difference_as_percent_of_the_mean_size": 11.2, "mean_absolute_difference_in_changes_between_members_as_percent_of_their_mean_size": 10.6}}}, {"quantity": "the acceptor level, at which it turns negative, in eV above the valence-band top", "methods_and_checks": ["Each member is one guest atom in a supercell at one k-point, corrected for the cell's size, and usually by a larger cell in r²SCAN, which in narrow gaps has four. With VASP its structures were searched for in PBEsol and relaxed in r²SCAN, with rVV10 where that is named. The hybrids HSE06 and DD-RSH-CAM, in our DFT code, start mainly from those and from each other's, and r²SCAN's levels are set against HSE06's band edges, so the three aren't independent. Spin–orbit coupling is left out. Where an element has several sites, members may be on different ones. A value that isn't settled is left out, and the members' own records have further doubts. On 104 measured levels r²SCAN was 14% of the gap off on average, which passed our mark. It missed on 3d metals on a site and in Ge. On 105 measured levels HSE06 was 13% of the gap off on average, which passed our mark. It missed on 3d metals on a site, on interstitials and in Ge. On 98 measured levels DD-RSH-CAM was 16% of the gap off on average, which passed our mark. It missed on 3d metals on a site, on interstitials, in Ge, on single acceptors, on interstitial hydrogen and on 3d metals. The tests of the method as it's run here weren't blind: the calculation, and our rules for which values count, were refined after results on those cases had been seen, though nothing was fitted to them. In earlier blind tests against measurement, all three passed our mark on hydrogen and missed it on single donors, and r²SCAN passed it on 3d metals and missed it on single acceptors. A level in the gap is never negative, so the tally of signs says nothing here."], "members": [{"member": "SiC (F-43m)", "note": "None is counted, though there may be one, in each method."}, {"member": "SiC (P6_3mc)", "note": "None is counted, though there may be one, in r²SCAN and HSE06. It isn't settled in DD-RSH-CAM."}, {"member": "B4C (Cm)", "note": "It is (+1/−1) in each method.", "r²SCAN": 3.17, "HSE06": 3.13, "DD-RSH-CAM": 3.22}, {"member": "C (Fd-3m)", "note": "None is counted, though there may be one, in r²SCAN and HSE06. It isn't settled in DD-RSH-CAM."}, {"member": "Si2CN4 (Aea2)", "note": "It rests on a trapped carrier's orbital in r²SCAN.", "r²SCAN": 2.53, "HSE06": 1.92, "DD-RSH-CAM": 2.87}], "agreement": {"margin": 0.05, "all methods": {"on_each_member's_sign": {"agree": 2, "disagree": 0}, "on_each_pair's_order": {"agree": 1, "disagree": 0}}, "HSE06 against r²SCAN": {"on_each_member's_sign": {"agree": 2, "disagree": 0}, "on_each_pair's_order": {"agree": 1, "disagree": 0}, "mean_difference": -0.325, "mean_absolute_difference_as_percent_of_the_mean_size": 11.4, "mean_absolute_difference_in_changes_between_members_as_percent_of_their_mean_size": 89.1}, "DD-RSH-CAM against r²SCAN": {"on_each_member's_sign": {"agree": 2, "disagree": 0}, "on_each_pair's_order": {"agree": 1, "disagree": 0}, "mean_difference": 0.195, "mean_absolute_difference_as_percent_of_the_mean_size": 6.8, "mean_absolute_difference_in_changes_between_members_as_percent_of_their_mean_size": 45.3}}}, {"quantity": "formation energy from the elements at 0 K, with the Fermi level in mid-gap, in eV", "methods_and_checks": ["The guest comes from its element at 0 K, and any atom that it replaces returns to its own, so no compound limits their chemical potentials. The Fermi level is in the middle of HSE06's gap, and each method has its own lowest charge there. The elements have r²SCAN's structures and magnetic orders in each method, but for weak moments and moves worth under 0.05 eV, and any change that r²SCAN found in a larger supercell is added in each. Unless it's noted otherwise, the r²SCAN and rev-vdW-DF2 values are VASP's, shifted by our DFT code's difference from it on single points in r²SCAN. The HSE06 value comes from the same code and supercells as its levels, with no dispersion forces. The rev-vdW-DF2 value comes from single points in VASP on r²SCAN's structures and spins, at each charge within 0.5 eV of the lowest in r²SCAN. HSE06's and rev-vdW-DF2's formation energies haven't been checked against measurements."], "members": [{"member": "SiC (F-43m)", "r²SCAN": 2.64, "HSE06": 2.55, "rev-vdW-DF2": 2.81}, {"member": "SiC (P6_3mc)", "r²SCAN": 3.17, "HSE06": 3.08, "rev-vdW-DF2": 3.34}, {"member": "B4C (Cm)", "r²SCAN": 3.02, "HSE06": 2.96, "rev-vdW-DF2": 3.23}, {"member": "C (Fd-3m)", "r²SCAN": 8.44, "HSE06": 8.27, "rev-vdW-DF2": 8.71}, {"member": "Si2CN4 (Aea2)", "r²SCAN": 2.1, "rev-vdW-DF2": 1.98}], "agreement": {"margin": 0.1, "all methods": {"on_each_member's_sign": {"agree": 5, "disagree": 0}, "on_each_pair's_order": {"agree": 10, "disagree": 0}}, "rev-vdW-DF2 against r²SCAN": {"on_each_member's_sign": {"agree": 5, "disagree": 0}, "on_each_pair's_order": {"agree": 10, "disagree": 0}, "mean_difference": 0.14, "mean_absolute_difference_as_percent_of_the_mean_size": 4.9, "mean_absolute_difference_in_changes_between_members_as_percent_of_their_mean_size": 6.2}, "HSE06 against r²SCAN": {"on_each_member's_sign": {"agree": 4, "disagree": 0}, "on_each_pair's_order": {"agree": 6, "disagree": 0}, "mean_difference": -0.103, "mean_absolute_difference_as_percent_of_the_mean_size": 2.4, "mean_absolute_difference_in_changes_between_members_as_percent_of_their_mean_size": 1.9}}}]}